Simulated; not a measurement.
{"film": "amorphous In–Ga–Zn oxide (In:Ga:Zn = 1:2:1)", "defect": "an oxygen vacancy", "method": "Plane-wave PAW DFT in VASP 6.6.1, with the potentials In_d, Ga_d_GW, Zn, O and H, at 450 eV, in a periodic amorphous cell of about 72 metal atoms, made self-consistent at the one k-point (¼, ¼, ¼). Each run begins with a rough one in PBEsol, which in a charged cell gives a BRMIX warning, as it starts from neutral atoms. Every run is a single point at a structure that r²SCAN relaxed in our DFT code, in a cell that a learned potential had quenched. A defect's structure is a minimum from a search about one site. It needn't be the lowest there, nor its charge the stable one. The cell has one defect for about 100 O, and a uniform background cancels any charge. Its O are matched to the perfect film's by the least movement, which also names any vacant site, and a distance from the defect is from the nearest of that site and its H. The O K edge is the absorption of X-rays by one O's 1s electron, in the dipole approximation, as the mean of three polarisations. The cell is made self-consistent, without spin, with a whole 1s electron or half of one taken from that O and from the cell, in the meta-GGA r²SCAN or LAK. With that density held, the empty levels are found at four special k-points. A line's energy is its level, plus the cost in total energy of the whole hole in the same functional, plus one constant for each method, which puts crystalline ZnO's highest peak at 537.6 eV, the median of seven published spectra, which span 1.1 eV. Lines are Gaussians, 1 eV wide at half height, and there are no vibrations or excitations of a second electron. Everything is for 528 to 548 eV. The edge is where the cross-section first reaches 0.25 Mb, the mean energy is weighted by it, and a peak is a maximum that stands out by 3% of the highest. An initial-state shift is the depth of r²SCAN's 1s level with no hole, less the mean in the perfect cell. For that, the levels of the half of the atoms that lie furthest from the defect are aligned with the perfect cell's. The O is the hydroxyl's, or at a vacancy the one within 4 Å whose level the vacancy changes most, up or down. It's compared with the O at the same site of the perfect film. A film's spectrum would be the mean over all its O. In, Ga and Zn count as bonded to O within 2.65, 2.35 and 2.5 Å, and to H within 2.45, 2.2 and 2.25, and H to O within 1.3.", "film's_making": "The film is modelled by 8 cubic, periodic and stoichiometric cells of 171 atoms, with no surface and no hydrogen of their own. A learned potential cooled each from a melt, at 10 K/ps from 1,900 to 700 K, at no pressure. r²SCAN relaxed the cells to zero pressure, though a cube keeps a shear stress of about 1 GPa, and aged them: it put a vacancy (neutral, and +2) or a proton at each O, or a hydride beside each metal atom, relaxed, undid that and relaxed again, and kept any form that was over 0.04 eV lower with no O–O or metal–metal bond. A wider search can still find lower ones. A sputtered or ALD film isn't made so, and its structure may differ.", "known_errors": "At three sites in r²SCAN with a whole hole, a 3×3×3 mesh in place of the four k-points changed the cross-section by 1% on average, and moved the edge and peaks by at most 0.1 eV, though a faint peak can come or go. No larger cell was tried, and no second code has repeated a spectrum.", "lab_check": "Six measured peaks of crystalline β-Ga₂O₃, In₂O₃ and Mg(OH)₂ were compared with our nearest ones. On the scale that we had fixed beforehand, from the highest peaks of ZnO and MgO, r²SCAN's with a whole hole were 1.0 eV off on average, or 30% of the peaks' spacing, which misses our bar of 15%. That matched different peaks of MgO, so after seeing the spectra we set the scale here on ZnO alone. On it the miss is 0.5 eV (15%) with a whole hole in either functional, which is no fresh test. Half a hole does as well on the oxides, but gives no separate first peak in the hydroxide. The heights weren't checked, and we found no measured spectrum of a film like these or of a defect.", "series": "O K edges: oxygen vacancies in amorphous In–Ga–Zn oxide (In:Ga:Zn = 1:2:1)", "cell": {"name": "cell 1, site 132", "atoms_with_no_defect": "In18 Ga36 Zn18 O99", "side_Å": 12.86, "film's_density_g/cm³": 5.66}, "charge": "0", "metals_about_the_vacant_site_in_the_perfect_film": "InGa2Zn", "atoms_within_4_Å_of_the_defect_or_described_below,_by_their_numbers_in_this_cell,_xyz_in_Å": "the vacant site: 0.00 0.00 0.00; Ga 20: 1.46 -0.41 0.60; In 4: 0.10 -0.76 -1.54; Ga 25: -1.79 0.05 1.07; O 72: -1.51 1.52 0.00; O 100: 1.14 0.63 2.10; Zn 63: 0.13 2.29 -0.92; O 142: -0.99 -1.35 2.05; O 90: 0.15 1.29 -2.63; O 127: -0.55 -2.74 -0.95; O 163: 1.86 -2.24 0.66; O 143: -1.84 -0.65 -2.40; O 74: 2.03 2.58 -0.58; O 158: 3.29 0.25 0.56; O 102: 1.74 -1.82 -2.37; O 113: -3.39 -0.65 0.34; O 116: -2.08 1.00 2.65; Zn 56: 0.47 -0.40 3.50; Zn 60: 2.77 1.60 2.02; Ga 46: -3.37 -1.12 -1.48", "O": "atom 72", "is": "the most changed O within 4 Å", "neighbours_(and_how_many_O_each_metal_has)": "Ga at 1.84 Å (4 O), Ga at 1.92 Å (4 O), Zn at 2.03 Å (4 O)", "from_the_defect_Å": 2.14, "in_the_perfect_film": "Ga at 1.87 Å (5 O), Ga at 1.88 Å (5 O), Zn at 2.01 Å (5 O)", "moved_from_there_Å": 0.45, "initial-state_shift_in_r²SCAN_eV": -0.09, "of_which_the_change_from_the_perfect_film_eV": 0.85, "absorption_in_the_perfect_film": {"cross-section_in_Mb_at_every_0.5_eV_from_528_eV": {"r²SCAN, whole hole": "0.00 0.00 0.00 0.00 0.00 0.02 0.06 0.15 0.31 0.52 0.66 0.77 0.77 0.62 0.51 0.52 0.64 0.73 0.73 0.64 0.60 0.75 1.01 1.07 0.82 0.61 0.52 0.47 0.45 0.51 0.58 0.58 0.49 0.40 0.39 0.43 0.41 0.38 0.38 0.39 0.39", "r²SCAN, half a hole": "0.00 0.00 0.00 0.01 0.02 0.05 0.10 0.18 0.33 0.48 0.59 0.75 0.80 0.66 0.54 0.55 0.67 0.75 0.74 0.65 0.61 0.73 1.02 1.22 1.11 0.87 0.71 0.60 0.59 0.66 0.71 0.66 0.57 0.54 0.56 0.53 0.47 0.46 0.45 0.45 0.47", "LAK, whole hole": "0.00 0.00 0.00 0.00 0.01 0.03 0.07 0.17 0.35 0.54 0.65 0.74 0.72 0.59 0.52 0.56 0.66 0.71 0.68 0.60 0.57 0.71 0.96 1.01 0.77 0.57 0.50 0.47 0.45 0.51 0.57 0.56 0.48 0.40 0.39 0.42 0.39 0.37 0.37 0.38 0.39"}, "peaks_in_eV_(and_Mb)": {"r²SCAN, whole hole": "533.7 (0.79), 536.7 (0.75), 539.3 (1.09), 543.2 (0.59), 545.6 (0.43)", "r²SCAN, half a hole": "533.8 (0.81), 536.7 (0.76), 539.5 (1.23), 543.0 (0.71)", "LAK, whole hole": "533.7 (0.76), 536.5 (0.71), 539.3 (1.04), 543.2 (0.58), 545.5 (0.42)"}, "edge_eV": {"r²SCAN, whole hole": 531.83, "r²SCAN, half a hole": 531.75, "LAK, whole hole": 531.74}, "mean_energy_eV": {"r²SCAN, whole hole": 539.16, "r²SCAN, half a hole": 539.49, "LAK, whole hole": 539.12}}, "absorption_with_the_defect": {"cross-section_in_Mb_at_every_0.5_eV_from_528_eV": {"r²SCAN, whole hole": "0.00 0.00 0.00 0.00 0.00 0.01 0.05 0.20 0.47 0.71 0.84 0.77 0.68 0.64 0.59 0.58 0.59 0.71 0.82 0.82 0.72 0.65 0.65 0.65 0.64 0.62 0.59 0.52 0.44 0.42 0.46 0.53 0.54 0.46 0.40 0.40 0.42 0.40 0.38 0.38 0.40", "r²SCAN, half a hole": "0.00 0.00 0.00 0.00 0.01 0.03 0.10 0.24 0.43 0.69 0.82 0.77 0.74 0.72 0.67 0.60 0.64 0.80 0.92 0.88 0.80 0.79 0.80 0.78 0.76 0.78 0.74 0.64 0.54 0.52 0.59 0.65 0.63 0.55 0.52 0.52 0.49 0.45 0.44 0.44 0.46", "LAK, whole hole": "0.00 0.00 0.00 0.00 0.00 0.02 0.07 0.24 0.50 0.72 0.81 0.73 0.66 0.63 0.58 0.57 0.60 0.71 0.78 0.78 0.70 0.62 0.62 0.63 0.62 0.58 0.54 0.51 0.44 0.41 0.45 0.51 0.52 0.44 0.39 0.39 0.41 0.40 0.38 0.38 0.40"}, "peaks_in_eV_(and_Mb)": {"r²SCAN, whole hole": "533.0 (0.84), 537.2 (0.84), 543.8 (0.55)", "r²SCAN, half a hole": "533.0 (0.82), 537.1 (0.92), 543.6 (0.65)", "LAK, whole hole": "533.0 (0.81), 537.3 (0.79), 539.5 (0.63), 543.8 (0.53), 546.1 (0.41)"}, "edge_eV": {"r²SCAN, whole hole": 531.61, "r²SCAN, half a hole": 531.54, "LAK, whole hole": 531.53}, "mean_energy_eV": {"r²SCAN, whole hole": 538.92, "r²SCAN, half a hole": 539.17, "LAK, whole hole": 538.87}}, "change_from_the_perfect_film_eV": {"edge": {"r²SCAN, whole hole": -0.23, "r²SCAN, half a hole": -0.21, "LAK, whole hole": -0.21}, "mean energy": {"r²SCAN, whole hole": -0.24, "r²SCAN, half a hole": -0.33, "LAK, whole hole": -0.24}}, "run_times": ["r²SCAN ground state, with core levels and field gradients, in VASP, 2 runs (170 to 171 atoms): 694 to 912 s each on 16 vCPUs (AMD EPYC).", "r²SCAN single point with a core hole, and its absorption at that density, in VASP, 2 runs (170 to 171 atoms): 1,448 to 4,019 s each on 16 vCPUs (AMD EPYC, Intel Xeon).", "r²SCAN single point with half a core hole, and its absorption at that density, in VASP, 2 runs (170 to 171 atoms): 1,353 to 2,734 s each on 16 vCPUs (AMD EPYC, Intel Xeon).", "LAK single point with a core hole, and its absorption at that density, in VASP, 2 runs (170 to 171 atoms): 1,639 to 2,297 s each on 16 vCPUs (AMD EPYC, Intel Xeon).", "LAK ground state, with core levels and field gradients, in VASP, 2 runs (170 to 171 atoms): 845 to 1,859 s each on 16 vCPUs (AMD EPYC)."]}